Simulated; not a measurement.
{"material": "amorphous Si₇₃Ca₂₇ oxide", "nominal_atomic_percent": {"Ca": 9.89, "O": 63.37, "Si": 26.74}, "how_its_cells_were_made": "The learned potential PET-MAD-S 1.6 cooled 6 melts of about 101 atoms (starting temperature 3500 to 4300 K) at 77 to 95 K/ps, with its pressure corrected to DFT's, to 45% of their starting temperature, and then to 300 K in a few ps. VASP, in r²SCAN+rVV10 without spin, then relaxed each glass's atoms and volume at 0 K. Springs kept the hot anions from pairing. So fast a quench leaves more disorder than a real glass has, and the composition may really crystallise or unmix.", "cell": "Number 6 of 6. One cell's values scatter about the glass's.", "atoms_in_the_cell": {"Ca": 10, "O": 64, "Si": 27}, "structure": {"method": "A learned potential's quench, last relaxed in r²SCAN+rVV10 by our DFT code.", "cubic_cell_side_angstrom": 11.167, "positions_angstrom": {"Ca": [[4.97, 11.05, 10.02], [8.63, 0.94, 5.91], [6.07, 5.19, 2.05], [4.28, 2.06, 4.4], [0.53, 2.65, 3.84], [5.86, 2.94, 7.21], [11.08, 7.69, 8.5], [2.38, 4.55, 1.54], [1.96, 0.14, 7.31], [8.09, 8.63, 0.08]], "O": [[5.8, 5.66, 6.9], [0.26, 5.31, 8.58], [9.47, 5.27, 4.49], [10.08, 6.56, 6.68], [6.06, 1.01, 5.71], [9.74, 7.87, 4.36], [8.26, 2.05, 10.2], [1.33, 4.39, 6.03], [6.98, 9.99, 9.65], [7.49, 4.21, 5.69], [10.41, 2.98, 9.24], [7.05, 10.14, 4.35], [9.08, 9.19, 8.38], [5.07, 9.8, 1.1], [6.2, 1.36, 0.5], [0.68, 0.53, 4.19], [0.36, 9.18, 3.15], [1.06, 0.61, 10.9], [4.71, 8.58, 10.12], [4.28, 5.03, 0.53], [1.61, 2.44, 1.69], [5.82, 1.73, 9.13], [5.59, 5.97, 9.47], [1.04, 6.9, 4.11], [3.15, 0.19, 5.35], [10.79, 11.14, 1.76], [0.35, 9.94, 8.26], [4.16, 7.5, 7.85], [1.26, 6.57, 0.45], [3.35, 7.88, 0.98], [5.8, 5.61, 4.12], [6.13, 7.34, 0.9], [4.07, 3.9, 9.25], [2.47, 8.72, 5.53], [5.97, 2.98, 2.66], [3.69, 9.6, 3.38], [3.3, 1.92, 10.8], [6.81, 7.83, 8.1], [7.67, 0.83, 2.63], [4.95, 9.56, 5.73], [10.15, 4.14, 6.69], [9.47, 10.75, 4.01], [2.23, 7.97, 9.65], [1.62, 3.76, 10.2], [8.17, 2.53, 7.56], [1.02, 9.22, 0.44], [2.42, 2.02, 8.25], [5.06, 0.61, 2.76], [10.0, 7.39, 10.64], [9.49, 2.6, 4.71], [10.5, 6.8, 2.06], [8.28, 9.42, 2.02], [10.64, 4.87, 11.16], [6.36, 3.84, 10.69], [3.99, 3.58, 5.99], [7.21, 10.23, 6.94], [2.57, 3.86, 3.82], [7.65, 6.87, 5.57], [9.66, 0.66, 8.28], [10.06, 10.36, 10.5], [3.2, 6.09, 5.23], [2.9, 0.07, 1.43], [1.24, 6.76, 6.8], [3.47, 10.09, 8.48]], "Si": [[5.6, 6.76, 8.06], [9.12, 3.95, 5.45], [7.42, 9.33, 8.28], [9.09, 2.15, 8.8], [6.21, 10.56, 5.67], [2.02, 7.16, 5.43], [10.12, 10.39, 8.85], [0.11, 4.21, 9.78], [6.67, 2.26, 10.38], [4.15, 10.57, 2.2], [3.59, 8.58, 8.92], [4.9, 8.25, 0.54], [6.61, 5.61, 5.45], [0.15, 10.6, 0.34], [1.99, 7.98, 0.11], [0.18, 5.31, 6.88], [10.77, 6.44, 0.49], [5.01, 4.71, 10.31], [2.84, 4.48, 5.31], [6.31, 1.54, 2.14], [2.17, 1.34, 0.7], [10.98, 10.71, 3.34], [9.22, 6.68, 5.31], [3.52, 9.85, 5.0], [8.08, 10.49, 3.15], [10.99, 7.69, 3.37], [2.83, 2.85, 9.5]]}}, "density": {"method": "The volume that VASP's r²SCAN+rVV10 gave after the learned potential's quench.", "known_error": "It was 4% from the measured density (root mean square) in 45 oxide glasses and dense films.", "g_per_cm3": 2.6}, "thermal_conductivity": {"method": "Calculated by the harmonic theory of Allen and Feldman, in r²SCAN+rVV10 without spin, by our plane-wave PAW DFT code. That relaxed the cell's atoms again at its volume, to 0.003 eV/Å, and found its force constants by perturbation theory, at 500 eV and Γ. They were interpolated to 4×4×4 wavevectors, with the long-ranged forces of the Born charges. A mode's diffusivity sums its couplings to the others by the heat flux, and we gave that sum's delta function a Gaussian's standard deviation of 1.4 meV, which is four spacings of the lower half of the modes. The modes have Bose–Einstein statistics, and the structure is frozen at every temperature. Anharmonicity, the long free paths of sound waves, any electrons' heat and a film's interfaces are left out.", "known_error": "It usually reads low, and it failed its check on films. For about 55 bulk oxide glasses at room temperature, it gave a median 0.8 of the measured value, and 0.65 to 1.1 for eight in ten. About a quarter of those were measured as diffusivities, which we multiplied by our own heat capacities. For 19 oxide and nitride films the median was 0.8 too, but that range was 0.5 to 1.6, and it predicted the changes between one laboratory's films no better than assuming none. In–Zn and In–Ga–Zn oxides read 0.45 to 0.75, and no oxide of Hf or Zr could be checked. Other temperatures are nearly unchecked, and the cold values can be much lower still, as Si₃N₄'s was at 100 K.", "at_300_k_w_per_m_k": 0.826, "along_x_y_and_z_at_300_k_w_per_m_k": [0.844, 0.81, 0.824], "by_temperature_w_per_m_k": {"100 K": 0.417, "150 K": 0.577, "200 K": 0.688, "250 K": 0.767, "300 K": 0.826, "400 K": 0.908, "500 K": 0.96, "600 K": 0.994}}, "dielectric_response": {"method": "Perturbation theory in r²SCAN+rVV10 by our DFT code, on a shifted 2×2×2 mesh, with the ions' part from the harmonic modes at Γ. One soft mode can dominate that part in a cell.", "known_error": "These weren't themselves checked against measurements. In 356 oxide cells both constants were a median 2% above those of a method in VASP, whose static constant erred by about 25% against measured oxides. That one was 1.6 to 1.8 times too high for five of nine films with much La or Zr, and only 0.4 to 0.6 of the four highest measured constants, those of Nb₂O₅, SrTa₂O₆, LaLuO₃ and a bismuth borate.", "electronic_dielectric_constant": 2.47, "static_dielectric_constant": 6.36, "mean_born_charges_e": {"Ca": 2.35, "O": -1.7, "Si": 3.16}}, "run_times": ["r²SCAN+rVV10 relaxation, perturbation theory with a field and Allen–Feldman sums in our DFT code (101 atoms): 468 s on 16 vCPUs (AMD EPYC)."]}